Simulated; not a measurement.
{"series": "Wet etching of PO(OH)₂–OSi(OH)₃, with 3 further water molecules", "what_changes": "the etchant", "about": "These values are gathered from the members' own records, and the series may have further members that aren't given here. A pair of members is compared in the methods that have both. The methods disagree on it if two put it in opposite orders, each by more than any stated margin, and it's otherwise too close to tell if one is within that margin. Signs are counted likewise. A percentage is null where the mean size is within the margin. Agreement between methods doesn't show that they're right.", "quantities": [{"quantity": "the free-energy barrier at 25 °C, in kJ/mol, as the largest rise from the separate reactants, their complex or an intermediate", "methods_and_checks": ["Each cluster is a free molecule, whose name gives the bond that breaks after a dash, or as atoms 1 and 2 of its SMILES, and one step's rate isn't a film's etch rate. The functionals' values are def2-TZVPD single points by PySCF 2.15.1, in SMD water unless another continuum is named, on B3LYP-D4's structures, which a learned potential proposed, and with B3LYP-D4's vibrations. Any CCSD(T) is Psi4 1.11's DLPNO, with MP2's correction to the basis limit and ωB97M-V's solvation. The separate reactants are the cluster alone, and the etchant with its waters, each at 1 mol/L but for water, which is pure. Every method's barrier is along the path whose top is the lowest found by ωB97M-V, though it may start from a minimum beside that path, and every method's highest free energy is on that same path, which needn't be the lowest by the other methods. These calculations missed their check against measurements. ωB97M-V's barriers are 13 kJ/mol (17%) off on average for molecules in water, and order 49 of 53 clearly different pairs rightly, but its differences are about as far off as the measured ones are large. Against films' etch rates it's 27 kJ/mol (30%) off for Si, Ge and their compounds, and 44 (54%) too low for metals' oxides. It orders only 24 of 35 clear pairs of films rightly, and wrongly makes nitride faster than silica in dilute HF, and Ge slower than Si in H₂O₂.", {"for": ["OH⁻", "H₃O⁺ (hydrolysis)"], "about": "Water's own path also runs in such a bath, so a barrier above water's doesn't mean that this etchant slows the step."}, {"for": ["H₃O⁺ (hydrolysis)"], "about": "H₃O⁺ has to stay beside the bond, and one of its own few waters attacks, so its barrier is probably higher than in a bath. "}, {"for": ["HF with H₃O⁺"], "about": "The etchant's parts start together, and the cost of bringing them together from a dilute bath is left out."}], "members": [{"member": "water", "note": "Associative.", "ωB97M-V": 137.9, "PBE0-D3(BJ)": 139.3, "r²SCAN-D4": 133.3, "LC-ωPBE-D3(BJ)": 134.9, "ωB97M-V in C-PCM": 147.8}, {"member": "OH⁻", "note": "Direct.", "ωB97M-V": 125.9, "PBE0-D3(BJ)": 133.6, "r²SCAN-D4": 122.7, "LC-ωPBE-D3(BJ)": 138.3, "ωB97M-V in C-PCM": 128.2}, {"member": "H₃O⁺ (hydrolysis)", "note": "Associative.", "PBE0-D3(BJ)": 117.8, "r²SCAN-D4": 111.5, "LC-ωPBE-D3(BJ)": 124.4, "ωB97M-V in C-PCM": 120.4}, {"member": "HF", "note": "Associative.", "ωB97M-V": 119.3, "PBE0-D3(BJ)": 122.0, "r²SCAN-D4": 112.6, "ωB97M-V in C-PCM": 120.5}, {"member": "F⁻", "note": "Associative.", "ωB97M-V": 109.0, "PBE0-D3(BJ)": 117.7, "r²SCAN-D4": 110.0, "LC-ωPBE-D3(BJ)": 116.4, "ωB97M-V in C-PCM": 110.4}, {"member": "HF₂⁻", "note": "Associative.", "ωB97M-V": 101.3, "PBE0-D3(BJ)": 114.8, "r²SCAN-D4": 110.0, "LC-ωPBE-D3(BJ)": 110.0, "ωB97M-V in C-PCM": 103.0}, {"member": "HF with H₃O⁺", "note": "Associative. Its zero leaves out the coming together of HF and H₃O⁺ from a dilute bath, whose free energy is +21 kJ/mol by ωB97M-V at 1 mol/L, from three waters round each.", "ωB97M-V": 93.6, "PBE0-D3(BJ)": 95.8, "r²SCAN-D4": 87.0, "LC-ωPBE-D3(BJ)": 101.1, "ωB97M-V in C-PCM": 99.7}, {"member": "H₃PO₄", "note": "Direct.", "ωB97M-V": 152.9, "PBE0-D3(BJ)": 154.4, "r²SCAN-D4": 146.4, "LC-ωPBE-D3(BJ)": 159.3, "ωB97M-V in C-PCM": 166.2}]}, {"quantity": "the path's highest free energy above the separate reactants at 25 °C, in kJ/mol", "methods_and_checks": ["Each cluster is a free molecule, whose name gives the bond that breaks after a dash, or as atoms 1 and 2 of its SMILES, and one step's rate isn't a film's etch rate. The functionals' values are def2-TZVPD single points by PySCF 2.15.1, in SMD water unless another continuum is named, on B3LYP-D4's structures, which a learned potential proposed, and with B3LYP-D4's vibrations. Any CCSD(T) is Psi4 1.11's DLPNO, with MP2's correction to the basis limit and ωB97M-V's solvation. The separate reactants are the cluster alone, and the etchant with its waters, each at 1 mol/L but for water, which is pure. Every method's barrier is along the path whose top is the lowest found by ωB97M-V, though it may start from a minimum beside that path, and every method's highest free energy is on that same path, which needn't be the lowest by the other methods. These calculations missed their check against measurements. ωB97M-V's barriers are 13 kJ/mol (17%) off on average for molecules in water, and order 49 of 53 clearly different pairs rightly, but its differences are about as far off as the measured ones are large. Against films' etch rates it's 27 kJ/mol (30%) off for Si, Ge and their compounds, and 44 (54%) too low for metals' oxides. It orders only 24 of 35 clear pairs of films rightly, and wrongly makes nitride faster than silica in dilute HF, and Ge slower than Si in H₂O₂.", {"for": ["OH⁻", "H₃O⁺ (hydrolysis)"], "about": "Water's own path also runs in such a bath, so a barrier above water's doesn't mean that this etchant slows the step."}, {"for": ["H₃O⁺ (hydrolysis)"], "about": "H₃O⁺ has to stay beside the bond, and one of its own few waters attacks, so its barrier is probably higher than in a bath. "}, {"for": ["HF with H₃O⁺"], "about": "The etchant's parts start together, and the cost of bringing them together from a dilute bath is left out."}], "members": [{"member": "water", "ωB97M-V": 114.3, "PBE0-D3(BJ)": 105.6, "r²SCAN-D4": 97.8, "LC-ωPBE-D3(BJ)": 110.4, "ωB97M-V in C-PCM": 126.2}, {"member": "OH⁻", "ωB97M-V": 31.2, "PBE0-D3(BJ)": 35.7, "r²SCAN-D4": 23.9, "LC-ωPBE-D3(BJ)": 48.8, "ωB97M-V in C-PCM": 30.8}, {"member": "H₃O⁺ (hydrolysis)", "PBE0-D3(BJ)": 117.8, "r²SCAN-D4": 111.5, "LC-ωPBE-D3(BJ)": 124.4, "ωB97M-V in C-PCM": 120.4}, {"member": "HF", "ωB97M-V": 104.6, "PBE0-D3(BJ)": 99.4, "r²SCAN-D4": 90.3, "LC-ωPBE-D3(BJ)": 107.9, "ωB97M-V in C-PCM": 107.0}, {"member": "F⁻", "ωB97M-V": 76.2, "PBE0-D3(BJ)": 76.0, "r²SCAN-D4": 65.3, "LC-ωPBE-D3(BJ)": 87.5, "ωB97M-V in C-PCM": 68.1}, {"member": "HF₂⁻", "ωB97M-V": 85.3, "PBE0-D3(BJ)": 84.7, "r²SCAN-D4": 74.7, "LC-ωPBE-D3(BJ)": 94.3, "ωB97M-V in C-PCM": 81.5}, {"member": "HF with H₃O⁺", "ωB97M-V": 93.6, "PBE0-D3(BJ)": 94.4, "r²SCAN-D4": 87.0, "LC-ωPBE-D3(BJ)": 101.1, "ωB97M-V in C-PCM": 99.7}, {"member": "H₃PO₄", "ωB97M-V": 145.0, "PBE0-D3(BJ)": 130.7, "r²SCAN-D4": 120.0, "LC-ωPBE-D3(BJ)": 146.9, "ωB97M-V in C-PCM": 162.5}]}, {"quantity": "the free energy of the whole reaction with the neutral reagent, between separate molecules with no explicit water at 25 °C, in kJ/mol", "methods_and_checks": ["Each cluster is a free molecule, whose name gives the bond that breaks after a dash, or as atoms 1 and 2 of its SMILES, and one step's rate isn't a film's etch rate. The functionals' values are def2-TZVPD single points by PySCF 2.15.1, in SMD water unless another continuum is named, on B3LYP-D4's structures, which a learned potential proposed, and with B3LYP-D4's vibrations. Any CCSD(T) is Psi4 1.11's DLPNO, with MP2's correction to the basis limit and ωB97M-V's solvation. The separate reactants are the cluster alone, and the etchant with its waters, each at 1 mol/L but for water, which is pure.", "Against eight measured equilibria, ωB97M-V's net reactions are 28 kJ/mol (109%) too favourable for the four in which HF replaces a borate's OH, and 6 (47%) off on average for the rest.", {"for": ["HF"], "about": "Against the NBS tables (Wagman et al., J. Phys. Chem. Ref. Data 11, Suppl. 2, 1982), ωB97M-V in SMD hydrates a lone HF 14 kJ/mol (43%) too weakly, and a water 4 kJ/mol (16%) too strongly, which by itself makes the side with HF too high."}], "members": [{"member": "water", "ωB97M-V": -7.4, "PBE0-D3(BJ)": -7.0, "r²SCAN-D4": -8.4, "LC-ωPBE-D3(BJ)": -5.6, "CCSD(T)": -5.8, "ωB97M-V in C-PCM": -5.6}, {"member": "HF", "ωB97M-V": -16.0, "PBE0-D3(BJ)": -13.6, "r²SCAN-D4": -19.7, "LC-ωPBE-D3(BJ)": -12.0, "CCSD(T)": -13.4, "ωB97M-V in C-PCM": -10.0}, {"member": "H₃PO₄", "ωB97M-V": 20.3, "PBE0-D3(BJ)": 19.0, "r²SCAN-D4": 18.6, "LC-ωPBE-D3(BJ)": 20.3, "CCSD(T)": 20.5, "ωB97M-V in C-PCM": 19.7}], "agreement": {"margin": 4.0, "all methods": {"on_each_member's_sign": {"agree": 3, "disagree": 0}, "on_each_pair's_order": {"agree": 3, "disagree": 0}}, "PBE0-D3(BJ) against ωB97M-V": {"on_each_member's_sign": {"agree": 3, "disagree": 0}, "on_each_pair's_order": {"agree": 3, "disagree": 0}, "mean_difference": 0.5, "mean_absolute_difference_as_percent_of_the_mean_size": 9.4, "mean_absolute_difference_in_changes_between_members_as_percent_of_their_mean_size": 10.2}, "r²SCAN-D4 against ωB97M-V": {"on_each_member's_sign": {"agree": 3, "disagree": 0}, "on_each_pair's_order": {"agree": 3, "disagree": 0}, "mean_difference": -2.13, "mean_absolute_difference_as_percent_of_the_mean_size": 14.6, "mean_absolute_difference_in_changes_between_members_as_percent_of_their_mean_size": 7.4}, "LC-ωPBE-D3(BJ) against ωB97M-V": {"on_each_member's_sign": {"agree": 3, "disagree": 0}, "on_each_pair's_order": {"agree": 3, "disagree": 0}, "mean_difference": 1.93, "mean_absolute_difference_as_percent_of_the_mean_size": 13.3, "mean_absolute_difference_in_changes_between_members_as_percent_of_their_mean_size": 11.0}, "CCSD(T) against ωB97M-V": {"on_each_member's_sign": {"agree": 3, "disagree": 0}, "on_each_pair's_order": {"agree": 3, "disagree": 0}, "mean_difference": 1.47, "mean_absolute_difference_as_percent_of_the_mean_size": 10.1, "mean_absolute_difference_in_changes_between_members_as_percent_of_their_mean_size": 6.6}, "ωB97M-V in C-PCM against ωB97M-V": {"on_each_member's_sign": {"agree": 3, "disagree": 0}, "on_each_pair's_order": {"agree": 3, "disagree": 0}, "mean_difference": 2.4, "mean_absolute_difference_as_percent_of_the_mean_size": 19.2, "mean_absolute_difference_in_changes_between_members_as_percent_of_their_mean_size": 18.2}}}]}